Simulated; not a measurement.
{"formula": "TlFeCl4", "space_group": "P2_1/m", "property": "effective masses", "method": {"name": "r²SCAN+U+rVV10 without spin–orbit coupling or phonons, as the bare bands' conductivity masses, averaged over each edge's carriers at 300 K", "program": "The DFT code and BoltzTraP2 26.3.1"}, "notes": ["A carrier's mass is the harmonic mean over directions.", "The distance to the next band is the least at one k-point, among the states within 0.1 eV of the edge.", "The masses are averaged over magnetic domains.", "Spin–orbit coupling on its heavy atoms can change the masses markedly.", "The moments are held in their order, which a real crystal may have lost at 300 K. Another order, even of nearly the same energy, can halve or double a heavy mass.", "Values are capped at 50 mₑ. A heavier mass is only rough, and the interpolation's noise can make it far too light.", "These masses can depend strongly on the U, and with the same U two codes differed by a quarter in one of our tests. Real carriers in such a crystal may hop as small polarons, which are left out.", "The remaining notes are on the crystal's structure and ground state.", "In our tests on five chlorides and bromides, the gap in r²SCAN with a U was up to 1.5 eV too narrow.", "r²SCAN+U+rVV10 can choose the wrong magnetic order, or give one to a crystal that really has none."], "caution": "Some of these results are doubtful; see the notes after them.", "structure": {"cell": {"a": 6.271, "b": 9.333, "c": 6.286, "beta": 98.76}, "sites": [["Tl", "2e", 0.0745, 0.25, 0.2019], ["Fe", "2e", 0.573, 0.25, 0.7078], ["Cl", "2e", 0.2225, 0.25, 0.7245], ["Cl", "2e", 0.605, 0.25, 0.3631], ["Cl", "4f", 0.2663, 0.5617, 0.1263]], "relaxed_in": "r²SCAN+U+rVV10 (U = 2.5 eV on Fe)", "starting_structure": "a calculated one from the Alexandria database"}, "values": {"electron_mass_mₑ": 43, "electron_masses_by_direction_mₑ": {"at 3° from the normal to the bc plane": 28, "along b": 45, "at 3° from c": "over 50"}, "electron_density_of_states_mass_mₑ": 17, "effective_density_of_conduction_states_at_300_K_per_cm3": 1.7e+21, "distance_to_the_next_conduction_band_of_its_spin_eV": 0.0, "hole_mass_mₑ": 3.4, "hole_masses_by_direction_mₑ": {"at 9° from c": 2.4, "at 9° from the normal to the bc plane": 3.7, "along b": 5.2}, "hole_density_of_states_mass_mₑ": 5.6, "effective_density_of_valence_states_at_300_K_per_cm3": 3.3e+20, "distance_to_the_next_valence_band_of_its_spin_eV": 0.0}, "ground_state": {"method": "r²SCAN+U+rVV10", "program": "dft", "energy_above_hull_meV_per_atom": 16, "magnetic_order": "antiferromagnetic"}, "notes_on_the_results": {"notes": ["Electrons: 28.2 mₑ at 3° from the normal to the bc plane, 44.9 along b and 78 at 3° from c, with a harmonic mean of 42.5. Their density-of-states mass, with all bands and valleys, is 16.5 mₑ. At the edge's own wavevector, the next band of its spin lies 0.07 eV higher. Among the states within 0.1 eV of the edge, that vertical distance falls to zero.", "The magnetic cell is twice as large as the crystal's primitive cell. That folds the bands, so the next band can be the same one, brought from another wavevector.", "The remaining notes are on the crystal's structure and ground state.", "The crystal lies 16 meV per atom above another structure of this formula, one built by analogy with a form of TlFeBr₄, in space group Pnna."], "on_the_method": {"known_error": "We have no test on magnets or on bands as narrow as its electrons' and holes', whose masses depend strongly on the functional and the U, and whose real carriers often hop as small polarons."}}, "run_times": {"this_property": ["r²SCAN+U+rVV10 single point with band energies, 6 runs (24 atoms, 54 k-points, spin-polarised): from 31 s (bands at 1 k-point) to 3.0 min (bands at 320 k-points) on 16 vCPUs, summing to 11 min.", "BoltzTraP2, band interpolation and Boltzmann transport (24 atoms, 30 bands, 520 irreducible k-points): 7 s on 4 vCPUs (AMD EPYC).", "Together these used 3.0 vCPU-hours."]}}